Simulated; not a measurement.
{"formula": "Hf3Ir5B2", "space_group": "P4/mbm", "property": "Seebeck coefficient against doping and temperature", "of": {"carriers": "electrons"}, "method": {"name": "Boltzmann equation at a constant relaxation time, on HSE06's bands with spin–orbit coupling, as our own script fitted them to its levels and r²SCAN's", "program": "The DFT code and BoltzTraP2 26.3.1", "known_error": "In our tests on five undoped semimetals at 300 K, it had the wrong sign in two, and missed the measured coefficients by 8 to 79 μV/K, while it gave another, Fe₂VAl, a false gap of about 1 eV. In later tests with the DFT code on ScAs and WSi₂, whose bands overlap by over 1 eV, it had the right signs, and missed their small coefficients by up to 7 μV/K. Our only test on a doped crystal whose bands overlap by over 0.1 eV in r²SCAN was Cu₃SbSe₄, which is really a semiconductor, and there it missed measured coefficients by up to 370 μV/K. Our checks add no k-points between the lines that a note describes, so a value can occasionally be off by several times what they show, above all where many bands cross near an edge, as in a supercell."}, "notes": ["Each mass is that of one parabolic band with as many electrons and the same conductivity or Seebeck coefficient. Those are of the electrons alone, and count the undoped crystal's own among them. The Seebeck mass is null where no such band was found.", "While one sign of carrier conducts, the coefficient depends on how the relaxation time changes with energy, and not on its length. The second set of values has scattering in proportion to the density of states, which in doped crystals missed measurements by more, nearly always falling short, and sometimes had the wrong sign. Among undoped semimetals it had the measured sign in CoSi, NbP, NbAs, TaAs and ScAs, but on r²SCAN's bands not in Fe₂VAl.", "Doping only moves the Fermi level in the static crystal's bands, which is crude at 10²¹ per cm³. Phonon drag and polarons are left out, and whether the crystal can be so doped or so heated isn't calculated."], "caution": "Some of these results are doubtful; see the notes after them.", "values": {"net_doping_per_cm3": [1e+18, 1e+19, 1e+20, 1e+21], "seebeck_coefficient_microvolt_per_K": {"300 K": [0, 0, 0, 0], "600 K": [-1, -1, -1, 0], "900 K": [-3, -3, -3, -1]}, "seebeck_coefficient_with_scattering_by_density_of_states_microvolt_per_K": {"300 K": [0, 0, 0, 2], "600 K": [0, 0, 0, 3], "900 K": [-1, -1, -1, 5]}, "seebeck_coefficient_by_axis_microvolt_per_K": {"a": {"300 K": [null, null, null, null], "600 K": [null, null, null, null], "900 K": [null, null, null, null]}, "c": {"300 K": [0, 0, 0, 0], "600 K": [-1, -1, -1, 1], "900 K": [-2, -2, -2, 0]}}, "conductivity_over_relaxation_time_1e18_per_ohm_m_s": {"300 K": [530, 530, 530, 530], "600 K": [530, 530, 530, 530], "900 K": [520, 520, 520, 520]}, "conductivity_over_relaxation_time_by_axis_1e18_per_ohm_m_s": {"a": {"300 K": [null, null, null, null], "600 K": [null, null, null, null], "900 K": [null, null, null, null]}, "c": {"300 K": [1600, 1600, 1600, 1600], "600 K": [1600, 1600, 1600, 1600], "900 K": [1500, 1500, 1500, 1500]}}, "undoped_seebeck_coefficient_microvolt_per_K": {"300 K": 0, "600 K": -1, "900 K": -3}, "undoped_seebeck_coefficient_with_scattering_by_density_of_states_microvolt_per_K": {"300 K": 0, "600 K": 0, "900 K": -1}, "undoped_seebeck_coefficient_by_axis_microvolt_per_K": {"a": {"300 K": null, "600 K": null, "900 K": null}, "c": {"300 K": 0, "600 K": -1, "900 K": -2}}, "undoped_conductivity_over_relaxation_time_1e18_per_ohm_m_s": {"300 K": 530, "600 K": 530, "900 K": 520}, "undoped_conductivity_over_relaxation_time_by_axis_1e18_per_ohm_m_s": {"a": {"300 K": null, "600 K": null, "900 K": null}, "c": {"300 K": 1600, "600 K": 1600, "900 K": 1500}}, "undoped_carriers_of_each_sign_per_cm3": {"300 K": 1.1e+22, "600 K": 1.1e+22, "900 K": 1.1e+22}, "fermi_level_above_the_conduction_band_bottom_eV": {"300 K": [1.29, 1.29, 1.3, 1.37], "600 K": [1.29, 1.29, 1.3, 1.36], "900 K": [1.29, 1.29, 1.3, 1.36]}, "conductivity_mass_in_electron_masses": {"300 K": [0.81, 0.82, 0.82, 0.85], "600 K": [0.82, 0.82, 0.82, 0.86], "900 K": [0.82, 0.82, 0.83, 0.86]}, "seebeck_mass_in_electron_masses": {"300 K": [null, null, null, null], "600 K": [null, null, null, null], "900 K": [null, null, null, null]}, "highest_power_factor_over_relaxation_time_1e10_W_per_m_K2_s": {"300 K": null, "600 K": 0.079, "900 K": 0.4}, "doping_at_that_power_factor_per_cm3": {"300 K": null, "600 K": 1e+17, "900 K": 1e+17}, "seebeck_coefficient_at_that_power_factor_microvolt_per_K": {"300 K": null, "600 K": -1, "900 K": -3}, "overlap_of_these_bands_eV": 2.45}, "structure": {"cell": {"a": 9.236, "c": 3.376}, "sites": [["Hf", "2a", 0, 0, 0], ["Hf", "4g", 0.1761, 0.6761, 0], ["Ir", "2c", 0, 0.5, 0.5], ["Ir", "8j", 0.0727, 0.2202, 0.5], ["B", "4g", 0.3812, 0.8812, 0]], "relaxed_in": "r²SCAN", "starting_structure": "a measured one from the Crystallography Open Database"}, "ground_state": {"method": "r²SCAN", "program": "dft", "energy_above_hull_meV_per_atom": 83, "magnetic_order": "none"}, "notes_on_the_results": {"notes": ["The bands are r²SCAN's, corrected by a fit to HSE06's own levels at 48 k-points. Near the edges the fit misses a point that is left out of it by about 13 meV, on average.", "The bands have an overlap of 2.45 eV, against an overlap of 2.02 eV in r²SCAN with spin–orbit coupling. A narrow gap or an overlap can change much with the method, and these results with it. HSE06 was made self-consistent on a thin k-mesh, which can widen a narrow gap by about 0.05 eV.", "Within 0.3 eV of their bottom, the conduction bands have minima at A (one valley), at R (2 valleys, 0.01 eV higher), at a point near k = (0.33, 0.31, 0.5) (4 valleys, 0.06 eV higher) and at A (one valley, 0.10 eV higher). Here k is in the reciprocal axes of the conventional cell. Valleys with a barrier of under 15 meV between them count as one. Where two bands cross, the interpolation can make the crossing look like a valley.", "The sums count the calculated bands' states within 1.2 eV of the band edges, with BoltzTraP2's limit on the Fermi function's argument (fd._FD_XMAX) set to 60. For the second set, our script finds the mean squared velocity at each energy in bins of 0.005 meV, on up to eight randomly shifted k-meshes.", "BoltzTraP2 interpolated the bands from 1,353 k-points that symmetry leaves distinct, and misses further points in and around the overlap by about 3 meV. The crystal's lattice planes lie up to 9.2 Å apart, so each k-point near a band edge was put on a line of 12 across the zone, at right angles to those planes. As a check, the sums were repeated with lines of half as many, and on a coarser mesh of the interpolated bands, each time with other random shifts. That changes the given tables of Seebeck coefficients and conductivities by 1% or less, with a coefficient's size taken as at least 86 μV/K and at most 500. Any that it changes by over 5%, or doesn't give, is null, as is an axis's coefficient wherever its conductivity is. So is any mass or power factor that rests on one, or itself changes by over 10%, or whose best doping isn't settled. The values along an axis are null wherever it conducts under 2% as well as the best, since the fit's errors of a few meV can exceed the bands' own dispersion along it.", "If the real crystal has a gap, even HSE06 may leave it too narrow or closed, since the structure was relaxed without one, which can move the bonds that set it.", "The undoped crystal's own electrons and holes change the coefficient by 10 μV/K or more up to 10²¹ per cm³ at 300 K, up to 10²¹ at 600 K and up to 10²¹ at 900 K, and the second set's often at heavier doping and lower temperature too. Those values hang on the overlap, and on giving electrons and holes the same relaxation time.", "The undoped values hang on the overlap, and the coefficient above all on the assumption that electrons and holes have the same relaxation time.", "The values without an axis are for grains of all orientations side by side. It can conduct under 5% as well in the plane of a and b as it does at best, so the coefficient there is of little use, and a few carriers of the other sign can set it.", "The highest power factor is sought among the dopings of 10¹⁷ to 10²¹ per cm³ that give the coefficient the carriers' own sign, and leave the Fermi level within 0.5 eV of the overlap. At 600 and 900 K it is still rising at one of those limits. At 600 and 900 K its coefficient is under 100 μV/K in size, so the carriers' own conduction of heat would leave a poor thermoelectric."]}, "run_times": {"this_property": ["r²SCAN+SOC single point with band energies, 20 runs (20 atoms, 192 k-points): from 47 s (bands at 41 k-points) to 2.8 min (bands at 40 k-points) on 16 vCPUs, summing to 37 min.", "Gaussian-process model of a hybrid's correction to the bands, 4 runs: 3 to 4 s each on 4 vCPUs, summing to 14 s.", "HSE06+SOC single point with band energies, 7 runs (20 atoms, 12 k-points, bands at 6 k-points, light settings): 2.5 to 3.7 min each on 32 vCPUs (Intel Xeon), summing to 21 min.", "r²SCAN+SOC single point with band energies, 17 runs (20 atoms, 192 k-points): from 80 s to 5.7 min (both of those: bands at 44 k-points) on 16 vCPUs (Intel Xeon), summing to 40 min.", "BoltzTraP2, band interpolation and Boltzmann transport, 3 runs (20 atoms, 36 bands): from 86 s (1,115 irreducible k-points) to 2.9 min (1,353 irreducible k-points) on 4 vCPUs (Intel Xeon), summing to 5.9 min.", "BoltzTraP2, band interpolation and search for valleys (20 atoms, 36 bands, 617 irreducible k-points): 11 s on 4 vCPUs (Intel Xeon).", "Together these used 32 vCPU-hours."]}}